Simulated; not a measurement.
{"formula": "Sr4RhPt", "space_group": "C2/c", "property": "relaxed structure and formation energy", "method": {"name": "r²SCAN", "program": "our DFT code", "known_error": "On alloys and other crystals with few anions or none in our tests, it missed measured formation enthalpies by 0.05 eV per atom and volumes by 1.5% on average. Its competing phases and elements may have used any of our builds. Put on one zero, their energies agreed within 0.13 meV per atom in nine of ten, but about one magnetic run in fifty ended in another state."}, "notes": ["A learned potential took the relaxation's first steps, and DFT finished it. No distortion of lower symmetry was looked for, except any that an order of spins or orbitals brings, so the crystal may be unstable against one.", "The values with spin–orbit coupling rest on a further run, with no atom moved. All the others leave it out. In our tests on six compounds, our DFT code and VASP differed by 0.01 eV per atom on average in the coupling's effect on the formation energy.", "The hull is built from a list of measured and predicted phases of these elements, in the same method. Most of those were relaxed by a learned potential and then loosely by DFT, which in a few left the potential's cell as it was.", "In our tests the cohesive energies of 22 transition metals missed by 0.4 eV per atom on average, and a compound carries its elements' errors in proportion.", "The states at the Fermi level are averaged over about 0.1 eV.", "A label such as Sr1 counts that element's sites, in the structure's order.", "The formation energy is relative to fcc Sr (ferromagnetic in r²SCAN, unlike the real metal; the moments lower that metal by about 8 meV per Sr atom), fcc Rh and fcc Pt.", "Our list of phases has no other structure of this formula, so none was compared."], "values": {"formation_energy_eV_per_atom": -0.453, "energy_above_hull_meV_per_atom": 11, "cohesive_energy_eV_per_atom": 3.5, "band_gap_eV": 0.0, "states_at_fermi_level_per_eV_per_atom": 0.44, "unenhanced_sommerfeld_coefficient_mJ_per_K2_per_mol_of_atoms": 1.04, "density_g_per_cm3": 5.54, "volume_Å3_per_atom": 32.38, "magnetic_order": "none", "formation_energy_with_spin_orbit_eV_per_atom": -0.429, "band_gap_with_spin_orbit_eV": 0.0, "states_at_fermi_level_with_spin_orbit_per_eV_per_atom": 0.44, "dimensions_of_bonding": 3, "is_polar": false, "nearest_neighbours_Å": {"Sr–Rh": 3.03, "Sr–Pt": 3.08}, "neighbours": {"Sr1": "2 Pt at 3.18 and 3.29 Å, 2 Rh at 3.21 and 3.22 Å and 8 Sr at 3.59 to 4.11 Å", "Sr2": "2 Rh at 3.03 and 3.06 Å, 2 Pt at 3.08 and 3.34 Å and 9 Sr at 3.59 to 4.11 Å", "Rh": "8 Sr at 3.03 to 3.22 Å and 2 Rh at 3.44 Å", "Pt": "8 Sr at 3.08 to 3.34 Å"}, "lowest_mixture_of_other_formulas": [{"formula": "Sr7Pt3", "space_group": "Pnma", "share_of_atoms": 0.556, "formation_energy_eV_per_atom": -0.664, "structure_is_from": "the Materials Project"}, {"formula": "Sr5Rh2", "space_group": "C2/c", "share_of_atoms": 0.34, "formation_energy_eV_per_atom": -0.195, "structure_is_from": "Alexandria"}, {"formula": "SrRh2", "space_group": "Fd-3m", "share_of_atoms": 0.104, "formation_energy_eV_per_atom": -0.278, "structure_is_from": "the Materials Project"}], "energy_above_that_mixture_meV_per_atom": 11}, "structure": {"cell": {"a": 9.725, "b": 14.177, "c": 6.886, "beta": 125.07}, "sites": [["Sr", "8f", 0.1287, 0.1775, 0.0964], ["Sr", "8f", 0.2011, 0.4434, 0.2594], ["Rh", "4e", 0, 0.0024, 0.25], ["Pt", "4e", 0, 0.6358, 0.25]], "relaxed_in": "r²SCAN", "before_relaxation": {"source": "a calculated one from the Alexandria database", "space_group": "C2/c", "cell": {"a": 9.757, "b": 14.256, "c": 6.893, "beta": 124.74}, "sites": [["Sr", "8f", 0.1284, 0.1776, 0.0959], ["Sr", "8f", 0.2006, 0.4427, 0.2606], ["Rh", "4e", 0, 0.0022, 0.25], ["Pt", "4e", 0, 0.6358, 0.25]]}}, "notes_on_the_results": {"notes": ["The relaxed crystal is itself among the listed phases, one from Alexandria.", "No lower state came from starting with parallel spins."]}, "run_times": {"relaxation_and_ground_state": ["The learned potential PET-MAD, first guess at the structure, which DFT may not use (12 atoms): 14 s on 4 vCPUs (AMD EPYC).", "Our DFT code, r²SCAN single point, 2 runs (12 atoms): 13 s (80 k-points, light settings) and 33 s (36 k-points, spin-polarised) on 4 vCPUs (AMD EPYC).", "Our DFT code, r²SCAN single point, 3 runs (12 atoms): from 11 s (80 k-points, spin-polarised, light settings) to 16 s (224 k-points) on 16 vCPUs (AMD EPYC), summing to 38 s.", "Our DFT code, r²SCAN relaxation (12 atoms, 120 k-points, 4 steps): 17 s on 16 vCPUs (AMD EPYC).", "Our DFT code, r²SCAN single point with band energies (12 atoms, 120 k-points, bands at 180 k-points): 20 s on 16 vCPUs (AMD EPYC).", "Our DFT code, r²SCAN single point with density of states (12 atoms, 48 k-points, 384-point k-mesh for the density of states): 16 s on 16 vCPUs (AMD EPYC).", "Our DFT code, r²SCAN+SOC single point with density of states (12 atoms, 48 k-points, 384-point k-mesh for the density of states): 56 s on 16 vCPUs (AMD EPYC).", "Together these used 43 vCPU-minutes."]}}